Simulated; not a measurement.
{"formula": "Rb4KTl3Br8", "space_group": "R-3m", "property": "spin–orbit splittings at the band edges", "method": {"name": "r²SCAN with spin–orbit coupling", "program": "dft", "known_error": "In our tests on 11 semiconductors with no atom heavier than tellurium, r²SCAN's split-off energies were typically 5% under the measured ones (in Carrier and Wei, arXiv:cond-mat/0403409), while its gaps are usually too narrow, and its spin splittings have had only one test against measurement (Sakano et al., arXiv:1205.3005)."}, "notes": ["The bands, and so the gap, were made self-consistent with spin–orbit coupling, with no atom moved.", "The crystal has an inversion, which with time reversal keeps every level twofold, so no band's spins are split.", "Coordinates of k are in the reciprocal axes of the conventional cell.", "The remaining notes are on the crystal's structure and ground state.", "Without spin–orbit coupling, the gap in r²SCAN+rVV10 of a halide of Tl or Pb is typically about 10% too narrow.", "With spin–orbit coupling a gap in r²SCAN+rVV10 is usually too narrow, so it needn't be nearer the real one than the gap without."], "values": {"r²SCAN_gap_without_the_coupling_eV": 3.92, "r²SCAN_gap_with_the_coupling_eV": 3.68, "valence_top_at": "zone-boundary point k = (0.5, 0, 0.5)", "conduction_bottom_at": "zone-boundary point k = (0, 0, 1.5)", "valence_spin_splitting_meV": 0, "valence_spin_splitting_coefficient_α_eV_Å": 0, "conduction_spin_splitting_meV": 0, "conduction_spin_splitting_coefficient_α_eV_Å": 0}, "structure": {"cell": {"a": 9.511, "c": 23.224}, "sites": [["Rb", "3a", 0, 0, 0], ["Rb", "9e", 0.5, 0, 0], ["K", "3b", 0, 0, 0.5], ["Tl", "9d", 0.5, 0, 0.5], ["Br", "6c", 0, 0, 0.2478], ["Br", "18h", 0.1653, 0.8347, 0.5802]], "relaxed_in": "r²SCAN+rVV10", "starting_structure": "a calculated one from the Alexandria database"}, "ground_state": {"method": "r²SCAN+rVV10", "program": "dft", "energy_above_hull_meV_per_atom": 18, "magnetic_order": "none"}, "notes_on_the_results": {"notes": ["Without the coupling, the valence edge at the zone-boundary point k = (0.5, 0, 0.5) has three levels within 27 meV. With it, the second pair of levels there lies 17 meV lower than the first, and the third 34 meV lower. The closest fit to one threefold level has a split-off energy of 16 meV. That doesn't count as a value, since unrelated levels can fit so small an energy by chance.", "Without the coupling, the conduction edge isn't a threefold level that lies clear of the other bands, so it gets no split-off energy."]}, "run_times": {"this_property": ["r²SCAN single point, 2 runs (16 atoms): 11 s (4×4×4 k-mesh) and 12 s (16 k-points) on 4 vCPUs.", "r²SCAN single point with band energies, 2 runs (16 atoms, 16 k-points): 5 s (bands at 27 k-points) and 8 s (bands at 31 k-points) on 16 vCPUs.", "r²SCAN single point with band energies (16 atoms, 16 k-points, bands at 12 k-points): 11 s on 4 vCPUs (AMD EPYC).", "r²SCAN+SOC single point with band energies (16 atoms, 16 k-points, with a search for the band edges over many further k-points): 9 s on 16 vCPUs (AMD EPYC).", "Together these used 8.1 vCPU-minutes."]}}